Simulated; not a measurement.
{"formula": "SrMoO4", "space_group": "Cmcm", "property": "band gap", "method": {"name": "HSE06, without phonons or spin–orbit coupling, but for the values that name the coupling", "program": "dft"}, "notes": ["Coordinates of k are in the reciprocal axes of the conventional cell."], "structure": {"cell": {"a": 7.632, "b": 6.79, "c": 7.669}, "sites": [["Sr", "4c", 0, 0.1236, 0.25], ["Mo", "4c", 0, 0.6313, 0.25], ["O", "8f", 0, 0.2106, 0.5669], ["O", "8g", 0.1847, 0.474, 0.25]], "relaxed_in": "r²SCAN", "starting_structure": "a calculated one from the Open Quantum Materials Database"}, "values": {"band_gap_eV": 5.45, "gap_type": "direct", "valence_top_at": "zone-boundary point k = (1, 0, 0)", "conduction_bottom_at": "zone-boundary point k = (1, 0, 0)", "least_direct_gap_eV": 5.45, "band_gap_with_spin_orbit_eV": 5.45}, "ground_state": {"method": "r²SCAN", "program": "dft", "energy_above_hull_meV_per_atom": 64, "band_gap_eV": 4.38, "magnetic_order": "none"}, "notes_on_the_results": {"notes": ["Spin–orbit coupling doesn't change the gap in r²SCAN on this structure, and so is taken not to change HSE06's.", "The remaining notes are on the crystal's structure and ground state.", "The crystal lies 64 meV per atom above another structure of this formula, one from the Materials Project in space group I4_1/a."], "on_the_method": {"known_error": "In our tests on 35 oxides of early transition metals to which it gave over 4 eV, HSE06's gap was always wider than the measured one, mostly an edge of absorption, by 1.0 eV on average."}}, "run_times": {"this_property": ["HSE06 single point (12 atoms, 32 k-points): 6 s on 16 vCPUs (AMD EPYC).", "r²SCAN+SOC single point with band energies (12 atoms, 63 k-points, with a search for the band edges over many further k-points): 11 s on 16 vCPUs (AMD EPYC).", "Together these used 4.5 vCPU-minutes.", "Of these, the runs added for a study of the band edges with spin–orbit coupling (methods run: r²SCAN+SOC) used 2.9 vCPU-minutes.", "A calculation may also rest on runs that weren't added for it."]}}